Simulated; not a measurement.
{"formula": "CsSnI4", "space_group": "Cmcm", "property": "electric field gradients and quadrupole couplings", "method": {"name": "r²SCAN+rVV10", "program": "dft", "known_error": "In our tests on 74 crystals, 83 quadrupole couplings of various elements lay typically 10% from the measured ones, and within 25% four times in five, though small ones can be far off."}, "notes": ["The gradients are for atoms at rest. Vzz is the tensor's principal value of largest size. A coupling is the size of eQVzz/h, for the isotope's tabulated quadrupole moment Q (Stone, IAEA, INDC(NDS)-0833, 2021). A site's number counts its element's sites in the structure's order.", "Spin–orbit coupling is left out, which can move the gradients at and beside Sn and I. In our tests it moved some heavy elements' by next to nothing, and Bi's in Bi₂Se₃ by over half."], "caution": "Some of these results are doubtful; see the notes after them.", "values": {"sites": {"Cs": {"Vzz_1e21_V_per_m2": 1.38, "asymmetry": 0.56, "isotope": "133Cs", "quadrupole_coupling_size_MHz": 0.114, "highest_NQR_line_MHz": 0.024}, "Sn": {"Vzz_1e21_V_per_m2": 11.5, "asymmetry": 0.07}, "I1": {"Vzz_1e21_V_per_m2": 62.4, "asymmetry": 0.07, "Vzz_axis": "towards a neighbouring Sn", "isotope": "127I", "quadrupole_coupling_size_MHz": 1037, "highest_NQR_line_MHz": 311}, "I2": {"Vzz_1e21_V_per_m2": 55.6, "asymmetry": 0.02, "Vzz_axis": "along a (towards a neighbouring Sn)", "isotope": "127I", "quadrupole_coupling_size_MHz": 925, "highest_NQR_line_MHz": 277}, "I3": {"Vzz_1e21_V_per_m2": 60.5, "asymmetry": 0.06, "Vzz_axis": "towards a neighbouring Sn", "isotope": "127I", "quadrupole_coupling_size_MHz": 1007, "highest_NQR_line_MHz": 302}}}, "structure": {"cell": {"a": 6.058, "b": 21.911, "c": 8.22}, "sites": [["Cs", "4c", 0, 0.3971, 0.25], ["Sn", "4c", 0, 0.1038, 0.25], ["I", "4a", 0, 0, 0], ["I", "4c", 0, 0.5885, 0.25], ["I", "8f", 0, 0.1885, -0.0078]], "relaxed_in": "r²SCAN+rVV10", "starting_structure": "a calculated one from the Alexandria database"}, "ground_state": {"method": "r²SCAN+rVV10", "program": "dft", "energy_above_hull_meV_per_atom": 67, "magnetic_order": "none"}, "notes_on_the_results": {"notes": ["By Löwdin's projections, I1's p orbital along the axis of Vzz holds 1.46 electrons, and the two across it 1.89 each on average; I2's p orbital along the axis of Vzz holds 1.48 electrons, and the two across it 1.89 each on average; I3's p orbital along the axis of Vzz holds 1.46 electrons, and the two across it 1.89 each on average. These counts move charge from anions to cations, so they compare only between sites with like neighbours, and to about 0.03 electron. In our tests such counts followed large changes of a gradient, but not always those of about 10%.", "At Cs and Sn, a coarser mesh of k-points may change the gradient by up to a quarter, or by 0.04 × 10²¹ V/m² where it is small.", "The remaining notes are on the crystal's structure and ground state.", "In our runs, under 1% of the halogen-rich crystals that began from a measured structure were metals without moments. So the real crystal may distort, split its valences or take moments, and have a gap, though HSE06 seldom opened one in such a metal's own structure."]}, "run_times": {"this_property": ["r²SCAN+rVV10 single point with electric field gradients, 2 runs (12 atoms): 21 s (162 k-points) and 30 s (360 k-points) on 16 vCPUs (Intel Xeon).", "r²SCAN+rVV10 single point (12 atoms, 162 k-points): 14 s on 16 vCPUs (AMD EPYC).", "Together these used 17 vCPU-minutes."]}}